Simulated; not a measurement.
{"formula": "Zr3O", "space_group": "R32", "property": "electron–phonon coupling and superconductivity", "method": {"name": "Harmonic phonons and their coupling to the electrons by linear response in r²SCAN, without spin–orbit coupling, and then the isotropic Eliashberg equations, with an assumed μ* of 0.13, the conventional value (arXiv:cond-mat/9604124), which we take at the phonons' root mean square energy", "program": "dft", "known_error": "In our tests on 39 superconductors it gave 0.3 to 5.5 times the measured transition temperature, and typically 1.3 times, on 20 its λ was typically 1.5 times the value inferred from experiment, and a few metals that hardly superconduct, or don't, got transitions of up to 12 K."}, "notes": ["The mesh of phonons stands for a supercell 11 Å wide. The electrons' smearing of 0.4 eV, with which the phonons were calculated, can hide a weak charge-density wave. For the sums over the Fermi surface, the phonons and their coupling were interpolated onto a much denser mesh.", "A transition temperature of zero means that none was found down to 0.1 K."], "caution": "Some of these results are doubtful; see the notes after them.", "structure": {"cell": {"a": 5.653, "c": 31.166}, "sites": [["Zr", "9d", 0.3401, 0, 0], ["Zr", "9e", 0.3425, 0, 0.5], ["Zr", "18f", 0.0011, 0.6593, 0.0836], ["O", "6c", 0, 0, 0.2085], ["O", "6c", 0, 0, 0.3748]], "relaxed_in": "r²SCAN", "starting_structure": "a calculated one from the Materials Project"}, "values": {"electron_phonon_coupling_lambda": 0.24, "lambda_by_the_element_that_moves": {"Zr": 0.22, "O": 0.02}, "three_lowest_branches_share_of_lambda_percent": 17, "most_strongly_coupled_share_of_the_zone_that_gives_half_of_lambda_percent": 35, "superconducting_temperature_K": 0.0, "superconducting_temperature_at_other_mu_star_K": {"0.10": 0, "0.16": 0}, "superconducting_temperature_anisotropic_K": 0.0, "sommerfeld_coefficient_with_phonon_enhancement_mJ_per_K2_per_mol_of_formula_units": 3.9, "states_of_both_spins_at_fermi_level_per_eV_per_atom": 0.34, "plasma_energy_eV": 1.7, "root_mean_square_fermi_speed_1e6_m_per_s": 0.24, "coupling_weighted_logarithmic_mean_phonon_energy_meV": 18, "coupling_weighted_root_mean_square_phonon_energy_meV": 22, "lambda_times_mean_square_phonon_energy_meV2": 120, "phonon_energy_below_which_half_of_lambda_lies_meV": 18, "highest_phonon_energy_meV": 54}, "ground_state": {"method": "r²SCAN", "program": "dft", "energy_above_hull_meV_per_atom": 0, "magnetic_order": "none"}, "notes_on_the_results": {"notes": ["The density of states is averaged over much less than 0.1 eV, and a mean over that range differs from it.", "With an eighth of the points on the mesh for the Fermi surface, λ comes out 6% lower. That is usually mostly the coarser mesh's own error, and no error bar. The density of states on the mesh for the Fermi surface is 4% below the converged one, so λ is probably about as much too low. The figure that is given for the states at the Fermi level is the converged one, and not the mesh's. The phonons' own mesh wasn't refined. At q = (0, 0, 1.5) and q = (0.5, 0, 0.5) in the reciprocal axes of the cell that is given, where a distortion would double the primitive cell, the phonons are merely interpolated, so an instability there could be missed."]}, "run_times": {"this_property": ["r²SCAN single point (16 atoms, 32 k-points): 10 s on 4 vCPUs (AMD EPYC).", "r²SCAN single point (16 atoms, 392 k-points): 17 s on 16 vCPUs (AMD EPYC).", "r²SCAN relaxation (16 atoms, 196 k-points, 3 steps): 15 s on 16 vCPUs (AMD EPYC).", "r²SCAN DFPT electron–phonon coupling with its ground state, Boltzmann resistivity and Eliashberg equations (16 atoms, 108 k-points, 4-point q-mesh, 2,048-point fine k- and q-mesh): 2.9 h on 60 vCPUs (Intel Xeon).", "Together these used 175 vCPU-hours."]}}